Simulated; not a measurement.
{"molecule": "SiH2(OSiH3)", "what": "The cross section and rate for the ionisation of dihydrido(siloxo)silicon by electrons, with its polarisability, in the gas", "formula": "H5OSi2", "ligands": {"OSiH3": "siloxo"}, "about": "Each species is calculated as one molecule in vacuum, in its lowest form found. Molecules are chosen to fill series, and some have never been made.", "series": ["The ions of Si(OSiH3)X2, in the gas", "The ions of SiH2X, in the gas", "The ions of SiHₙ(OSiH3), in the gas"], "method": {"structure": "The lowest form found of the neutral, a doublet, from starts that the learned potential OrbMol-v2 proposed. It was relaxed in ωB97X-D3(BJ), in PySCF.", "cross_section": "The binary-encounter-Bethe (BEB) model of Kim and Rudd (Phys. Rev. A 50, 3954), a formula with no fitted constant, on the binding and kinetic energies of Hartree–Fock orbitals from PySCF 2.15.1. Those are in def2-TZVP. The level with the largest share (96%) of the orbital that ωB97X-D3(BJ)'s ion lacks is moved to ωB97M-V's vertical ionisation energy, as is any that lies above that, and the others keep Hartree–Fock's energies, which are often too deep. The rates depend strongly on those levels, so they're rougher than the peak. It's the total over all the ions that a collision gives, but leaves out excitation followed by autoionisation. Orbitals of like energies are listed together. Atoms beyond Ne have that basis uncontracted, and SBKJC core potentials, after Huo and Kim (Chem. Phys. Lett. 319, 576). Ionisation from those cores is left out.", "on_G₀W₀'s_levels": "The same sum, on ωB97X-D3(BJ)'s orbitals in that basis, with their binding energies from PySCF's G₀W₀ (density-fitted, by analytic continuation), and with no level moved. Each estimates a band of the photoelectron spectrum, without spin–orbit coupling, though beyond about 20 eV a real band often breaks up into satellites. Levels that DFT puts deeper than 40 eV only keep DFT's energies, and are marked so. A level's make-up is Löwdin's, in the free atoms' orbitals. Each spin has levels of its own, which only roughly stand for the ion's multiplets.", "dipole_and_polarisability": "ωB97M-V without its VV10 term, in PySCF, with all electrons in x2c-TZVPPall and diffuse functions. The polarisability is the electronic part alone, from the dipole in small static fields."}, "checks_against_measurements": ["On 13 measured peak cross sections of main-group molecules (etchants, CO2 and halides of Si, Ga, Ge and Sn), BEB on Hartree–Fock's levels is off by a mean of 1.54 Å² (20.6%), and it misses the limits that were set beforehand (20% in values, 50% in their differences, and 85% of those with the right sign). Its mean signed error is -9.8%, and its largest is 3.71 Å². Its differences between related molecules are 38% off, and 10 of the 11 that are clearly not zero have the right sign. On those 13, BEB on G₀W₀'s levels is off by 22.7%, and misses the limits too. On 7 more (alcohols, oxides of nitrogen and C2H2), which are too few to judge, the two are off by 12.5% and 20.6%, or 16.1% and 19.5% with a rough value for SiMe4.", "The rates, and the cross sections away from the peak, aren't checked.", "On 240 measured photoelectron bands up to 20 eV, of 50 small closed-shell molecules with no metal (matched in order), G₀W₀ is off by a mean of 0.24 eV (1.6%) and at most 1.0 eV, which passes the limit of 3% that was set beforehand. On 58 measured first bands of closed shells, many with heavy atoms, G₀W₀ is off by a mean of 0.15 eV (1.3%) and at most 0.5 eV, which passes the limit of 3% that was set beforehand. Radicals' aren't checked.", "On 16 measured polarisabilities (of hydrides, halides, three metallocenes and OsO4), ωB97M-V is off by a mean of 0.31 Å³ (3.6%), which passes the limit of 6% that was set beforehand, as do its trends. It had no case like this one, so this counts as unchecked."], "vertical_ionisation_energy_eV": {"ωB97M-V": 8.15, "PBE0-D3(BJ)": 8.33, "r²SCAN-D4": 8.37, "B2GP-PLYP-D3(BJ)": 8.23, "CCSD(T)": 8.25}, "Hartree–Fock_orbitals_[binding_eV,kinetic_eV,electrons]": [[9.1, 18.7, 1, "moved to the ionisation energy"], [12.5, 28.2, 2], [12.7, 26.0, 1], [12.9, 21.3, 1], [13.2, 15.9, 2], [15.3, 37.1, 1], [15.7, 33.6, 1], [16.0, 39.1, 3], [16.3, 37.3, 1], [18.1, 19.2, 1], [18.6, 15.9, 1], [21.4, 29.9, 2], [36.5, 70.9, 2], [559.5, 794.3, 2]], "BEB_cross_section_Å²": {"10 eV": 0.276, "12 eV": 0.553, "15 eV": 1.44, "20 eV": 3.51, "30 eV": 6.57, "50 eV": 8.77, "70 eV": 9.11, "100 eV": 8.71, "200 eV": 6.73, "500 eV": 3.87, "1000 eV": 2.32}, "its_peak": {"eV": 68, "Å²": 9.11}, "BEB_rate_coefficient_for_Maxwellian_electrons_m³_per_s": {"kT = 2 eV": {"value": 3.4e-16, "with_the_methods'_highest_and_lowest_ionisation_energies": [3.1e-16, 3.4e-16]}, "kT = 3 eV": {"value": 2.3e-15, "with_the_methods'_highest_and_lowest_ionisation_energies": [2.1e-15, 2.3e-15]}, "kT = 5 eV": {"value": 1.3e-14, "with_the_methods'_highest_and_lowest_ionisation_energies": [1.3e-14, 1.3e-14]}, "kT = 10 eV": {"value": 6.6e-14, "with_the_methods'_highest_and_lowest_ionisation_energies": [6.5e-14, 6.6e-14]}}, "on_G₀W₀'s_levels": {"G₀W₀_levels_[binding_eV,kinetic_eV,electrons,make-up]": [[8.6, 20.1, 1, "62% Si 3p"], [11.8, 34.0, 2, "48% H 1s, 36% O 2p"], [12.1, 29.7, 1, "48% H 1s, 29% O 2p"], [12.3, 25.1, 1, "51% H 1s, 26% Si 3p"], [12.8, 16.0, 2, "60% H 1s, 36% Si 3p"], [14.1, 37.1, 1, "54% O 2p, 23% Si 3p"], [14.4, 39.7, 1, "59% O 2p, 23% Si 3p"], [14.7, 35.1, 3, "48% O 2p, 24% Si 3p"], [15.1, 34.2, 1, "40% O 2p, 29% H 1s"], [17.0, 17.7, 1, "43% H 1s, 36% Si 3s"], [17.3, 15.8, 1, "43% H 1s, 40% Si 3s"], [19.6, 27.5, 2, "45% O 2p, 36% Si 3s"], [31.1, 71.2, 2, "75% O 2s"], [523.2, 793.8, 2, "100% O 1s", "DFT's"]], "BEB_cross_section_Å²": {"10 eV": 0.185, "12 eV": 0.445, "15 eV": 1.53, "20 eV": 3.91, "30 eV": 7.19, "50 eV": 9.51, "70 eV": 9.83, "100 eV": 9.37, "200 eV": 7.21, "500 eV": 4.13, "1000 eV": 2.48}, "its_peak": {"eV": 68, "Å²": 9.84}, "BEB_rate_coefficient_for_Maxwellian_electrons_m³_per_s": {"kT = 2 eV": 3e-16, "kT = 3 eV": 2.3e-15, "kT = 5 eV": 1.4e-14, "kT = 10 eV": 7.2e-14}, "agreement": "Its first level, at 8.55 eV, is 5% above ωB97M-V's vertical ionisation energy. Its peak is 8% above that on Hartree–Fock's levels, and its rate at kT = 3 eV is within 1% of theirs."}, "in_ωB97M-V": {"dipole_moment_D": 0.38, "mean_polarisability_Å³": 9.1}, "atoms_in_ωB97X-D3(BJ)_Å": "Si 0.000 0.000 0.000; H -0.073 1.406 0.496; H 0.260 -0.935 1.127; Si 1.858 0.635 -2.377; O 1.238 -0.142 -1.069; H 1.122 0.232 -3.599; H 1.737 2.103 -2.196; H 3.284 0.260 -2.505", "run_times": ["ωB97X-D3(BJ) relaxations of a neutral species, with its vibrations, and its single points in four functionals and with spin–orbit coupling, and its ions at that structure, its Hartree–Fock orbitals and its dipole in small fields, in PySCF (8 atoms): 327 s on 4 vCPUs (AMD EPYC).", "ωB97X-D3(BJ) single points of a neutral and its cation, with the neutral's Hartree–Fock orbitals and G0W0 levels, in PySCF (8 atoms): 47 s on 4 vCPUs (AMD EPYC)."]}